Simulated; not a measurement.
{"fragment": "CNC(CH3)(O)NC", "formula": "C4H3N2O", "face": "Rh(111)", "about": "Part of a network of reactions for the thermal atomic layer deposition of Rh on itself. The slab was cut from the crystal at rev-vdW-DF2's lattice (a = 3.811 Å), and is 6.6 Å thick, with its lowest 50% of atoms held. In rev-vdW-DF2's tests of this slab with Cl, CO and an adatom, a finer k-mesh than the energies' moved an energy of adsorption by up to 0.01 eV (0.6%), a wider cell (where the site was the same) by 0.04 eV (2.1%), and more held layers by 0.06 eV (3.0%), where the percentages are of those energies' mean size. The clean slab has no moment in rev-vdW-DF2, but r²SCAN+rVV10 has a magnetic state that is 3 meV an atom lower, which isn't used.", "method": "Plane-wave PAW DFT. rev-vdW-DF2 made the structures and vibrations, from starts that learned potentials proposed, and r²SCAN+rVV10, optB88-vdW and RPBE are single points on those structures. optB88-vdW is close kin to rev-vdW-DF2, so their agreement shows little, and RPBE has no dispersion, so it binds large fragments too weakly. A star marks what is adsorbed. Each fragment is alone in its cell on a clean face, where a film that grows is crowded and rough. Energies are electronic, with no zero-point energy unless they say so. The slab is Rh64, with its lowest 32 atoms held, in a cell of 1.01 nm² by 25 Å, with a dipole correction. Its k-mesh is 2×2 shifted for structures and 3×3 shifted for energies, which are extrapolated from a Gaussian smearing of 0.2 eV. Each energy had a search for lower electronic states. rev-vdW-DF2's also tested for a magnet, and the other methods have spin only where it found one. Free molecules and solids were relaxed in rev-vdW-DF2 too, in cells and meshes of their own, and each method has one cutoff for them and the slab. Atoms count as bonded within 1.22 times the sum of their covalent radii plus 0.1 Å, and hollows of different stacking aren't told apart. Wavenumbers are with the slab held still, so by the reduced mass the stretch of a bond to one of its atoms is too low, by up to about half where that atom is much the lighter.", "search": "The learned potential PET-MAD relaxed 112 starts, which were made by docking it at random sites. It then tried 96 changes to the lowest. Another learned potential relaxed 144 more starts. DFT relaxed 5 of the proposed structures.", "known_errors": ["Against 9 binding energies of H, O and small molecules on Ru, Rh and Ir, derived from measurements, the mean absolute error was 0.33 eV (29% of the mean size) in rev-vdW-DF2, 0.49 (43%) in r²SCAN+rVV10, 0.33 (29%) in optB88-vdW and 0.29 (25%) in RPBE. In rev-vdW-DF2, all of them were too strong. RPBE's error is mostly that of NH₃ and two alkanes, which it binds too weakly or not at all. In rev-vdW-DF2, 7 differences between them of over 0.2 eV (0.61 on average) were 25% off, and 100% had the right sign. So rev-vdW-DF2 missed our pass mark (0.2 eV and 25%, with differences under 50% off and 85% right in sign). Trends between faces are barely tested. No measured case had a halogen, a precursor or a large ligand, or was on Mo or a compound.", "A random 75 early fragments were searched again, about three times as hard and from another seed. In rev-vdW-DF2 that found a state over 0.1 eV lower (3% of a mean formation energy) in 6 of them, by at most 0.8 eV. The larger ones among them had had about 50 to 65 starts on PET-MAD, where later ones have 112."], "first_starts_that_became_something_else_on_PET-MAD": {"CH3C(O)NC* + CN*": 34, "cyclo[C(CH3)(O)NCCN]*": 1}, "formation_energy_eV": {"reaction": "4 CH4(g) + 2 NH3(g) + H2O(g) → CNC(CH3)(O)NC* + 10.5 H2(g)", "rev-vdW-DF2": 6.28, "r²SCAN+rVV10": 6.92, "optB88-vdW": 6.18, "RPBE": 8.43, "range": "2.25 eV, 32% of their mean size (0.74 eV without RPBE)", "signs": "agree"}, "in_rev-vdW-DF2": {"bonded": "C to 3 Rh (×2); O to 1 Rh", "bonds_to_the_slab_Å": {"C1–Rh(s)": [2.04, 2.05, 2.16], "O8–Rh(s)": [2.0], "C10–Rh(s)": [2.04, 2.06, 2.2]}, "own_bonds_Å": {"C1–N2": 1.25, "N2–C3": 1.51, "C3–C4": 1.52, "C3–O8": 1.37, "C3–N9": 1.54, "N9–C10": 1.24}, "bader_charge_e": -0.98, "bader_charges_e": {"C1": 0.45, "N2": -1.09, "C3": 1.08, "C4": 0.06, "O8": -0.95, "N9": -1.08, "C10": 0.47}, "work_function_eV": {"clean": 5.43, "with_it": 5.5}, "d_band_centre_of_the_bonded_atoms_when_clean_eV": -1.77, "largest_move_of_a_slab_atom_Å": 0.17, "wavenumbers_cm-1": "116 128 139 199 230 245 271 290 300 347 400 451 495 497 518 564 604 667 843 1037 1044 1161 1353 1424 1426 1549 1610 2972 3055 3064", "poses_and_their_eV_above_it_on_the_structures_mesh": [["C to 3 Rh (×2); O to 1 Rh", 0.0], ["C to 3 Rh (×2); N to 1 Rh; O to 2 Rh", 0.08], ["C to 3 Rh (×2); O to 2 Rh", 0.14], ["C to 3 Rh (×2); O to 2 Rh", 0.18], ["C to 1 Rh; O to 2 Rh; N to 1 Rh; C to 3 Rh", 0.19]], "structure_Å": "C1 0.00 0.00 1.38; N2 0.08 -0.50 2.52; C3 -0.56 -1.82 2.85; C4 -0.39 -2.10 4.33; H5 -0.88 -3.05 4.58; H6 -0.85 -1.28 4.91; H7 0.68 -2.15 4.56; O8 0.00 -2.84 2.13; N9 -2.07 -1.72 2.56; C10 -2.47 -1.39 1.43; Rh(s) -1.26 -0.69 -0.08; Rh(s) 1.52 -0.72 0.03; Rh(s) 0.12 1.61 0.14; Rh(s) 0.13 -3.05 0.14; Rh(s) -2.60 -3.09 0.04; Rh(s) -3.92 -0.71 0.17"}, "run_times": ["a search for a fragment's poses with the learned potential PET-MAD (74 atoms): 503 s on 16 vCPUs (AMD EPYC).", "relaxations with a learned potential, and not DFT (74 atoms): 28 s on one shared H100.", "rev-vdW-DF2 relaxation of a slab, 6 runs (64 to 74 atoms): 27 to 346 s each on 16 vCPUs (AMD EPYC, Intel Xeon).", "rev-vdW-DF2 single point on a slab, with a search for lower electronic states, 4 runs (64 to 74 atoms): 18 to 352 s each on 16 vCPUs (AMD EPYC).", "r²SCAN+rVV10 single point on a slab, with a search for lower electronic states, 2 runs (64 to 74 atoms): 101 to 174 s each on 16 vCPUs (AMD EPYC).", "optB88-vdW single point on a slab, with a search for lower electronic states, 2 runs (64 to 74 atoms): 40 to 68 s each on 16 vCPUs (AMD EPYC).", "RPBE single point on a slab, with a search for lower electronic states, 2 runs (64 to 74 atoms): 29 to 118 s each on 16 vCPUs (AMD EPYC, Intel Xeon).", "rev-vdW-DF2 force constants of an adsorbate by finite differences in the DFT code, 2 runs (74 atoms): 656 to 920 s each on 16 vCPUs (AMD EPYC, Intel Xeon)."]}